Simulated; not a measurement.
{"formula": "CdSO3", "space_group": "P2_1/c", "property": "relaxed structure and formation energy", "method": {"name": "r²SCAN", "program": "dft", "known_error": "On oxides and halides in our tests, it missed measured formation enthalpies by 0.07 eV per atom and volumes by 1% on average. Its competing phases and elements may have used any of our builds. Put on one zero, their energies agreed within 0.13 meV per atom in nine of ten, but about one magnetic run in fifty ended in another state."}, "notes": ["The hull is built from a list of measured and predicted phases of these elements, in the same method. Most of those were relaxed by a learned potential and then loosely by DFT, which in a few left the potential's cell as it was.", "A label such as O1 counts that element's sites, in the structure's order.", "The formation energy is relative to hcp Cd, orthorhombic S₈ and O₂ molecules.", "The gap in r²SCAN is typically 20 to 30% too narrow, by our tests."], "structure": {"cell": {"a": 4.457, "b": 8.681, "c": 7.203, "beta": 95.02}, "sites": [["Cd", "4e", 0.2412, 0.2107, 0.4887], ["S", "4e", 0.265, 0.5789, 0.2852], ["O", "4e", 0.0683, 0.1089, 0.1906], ["O", "4e", 0.2972, 0.0969, 0.7733], ["O", "4e", 0.286, 0.6311, 0.0814]], "relaxed_in": "r²SCAN", "before_relaxation": {"source": "a calculated one from the Materials Project", "space_group": "P2_1/c", "cell": {"a": 4.573, "b": 9.026, "c": 7.283, "beta": 91.07}, "sites": [["Cd", "4e", 0.2149, 0.2106, 0.4731], ["S", "4e", 0.2585, 0.572, 0.2877], ["O", "4e", 0.0698, 0.1099, 0.184], ["O", "4e", 0.2652, 0.0978, 0.755], ["O", "4e", 0.3065, 0.6389, 0.0936]]}}, "values": {"formation_energy_eV_per_atom": -1.355, "energy_above_hull_meV_per_atom": 106, "cohesive_energy_eV_per_atom": 3.86, "band_gap_eV": 3.93, "gap_is_direct": false, "least_direct_gap_eV": 4.22, "density_g_per_cm3": 4.61, "volume_Å3_per_atom": 13.88, "magnetic_order": "none", "dimensions_of_bonding": 3, "is_polar": false, "nearest_neighbours_Å": {"S–O": 1.53, "Cd–O": 2.27}, "neighbours": {"Cd": "6 O at 2.27 to 2.46 Å and 4 S (1 at 3.08, 1 at 3.19 and 2 at 3.29 Å) [1 more O at 3.04 Å]", "S": "3 O (1 at 1.53, 1 at 1.54 and 1 at 1.55 Å) and 4 Cd (1 at 3.08, 1 at 3.19 and 2 at 3.29 Å)", "O1": "1 S at 1.53 Å and 2 Cd at 2.31 and 2.39 Å", "O2": "1 S at 1.54 Å and 2 Cd at 2.27 and 2.31 Å", "O3": "1 S at 1.55 Å and 2 Cd at 2.31 and 2.46 Å"}, "shortest_distances_of_other_pairs_Å": {"Cd–Cd": 3.67}, "lowest_mixture_of_other_formulas": [{"formula": "CdSO4", "space_group": "Pmn2_1", "share_of_atoms": 0.9, "formation_energy_eV_per_atom": -1.533, "structure_is_from": "the Materials Project"}, {"formula": "CdS", "space_group": "P6_3mc", "share_of_atoms": 0.1, "formation_energy_eV_per_atom": -0.81, "structure_is_from": "the Materials Project"}], "energy_above_that_mixture_meV_per_atom": 106}, "notes_on_the_results": {"notes": ["DFT reaches this structure both by itself and after a learned potential has taken the relaxation's first steps. No distortion of lower symmetry was looked for, except any that an order of spins or orbitals brings, so the crystal may be unstable against one.", "Through its 6 O, Cd shares edges with 2 Cd and 1 S, and corners with 2 Cd (Cd–O–Cd 138°) and 4 S. Through its 3 O, S shares an edge with 1 Cd, and corners with 4 Cd.", "Another structure of this formula, one from the Materials Project in space group R-3, lies 4 meV per atom above the crystal, which counts as a tie, and its volume is about 3% larger.", "No moments survive from a start with parallel spins.", "The band gap is indirect, from the zone-boundary point k = (0.5, 0, 0) to a point near k = (0.2, 0, 0.29). The least direct gap lies at a point near k = (0.28, 0, 0.28). Here k is in the reciprocal axes of the conventional cell."]}, "run_times": {"relaxation_and_ground_state": ["r²SCAN single point, 2 runs (20 atoms, spin-polarised): 22 s (45 k-points) and 22 s (36 k-points) on 4 vCPUs (AMD EPYC).", "r²SCAN single point (20 atoms, 144 k-points): 11 s on 16 vCPUs (AMD EPYC).", "r²SCAN relaxation, 2 runs (20 atoms, 9 steps): 10 s (24 k-points) and 16 s (45 k-points) on 16 vCPUs (AMD EPYC).", "r²SCAN single point with band energies, 2 runs (20 atoms, 45 k-points): 7 s (bands at 25 k-points) and 12 s (bands at 84 k-points) on 16 vCPUs (AMD EPYC).", "r²SCAN single point with band energies (20 atoms, 45 k-points, bands at 10 k-points): 14 s on 4 vCPUs (AMD EPYC).", "Together these used 19 vCPU-minutes."]}}